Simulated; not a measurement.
{"formula": "Ba4PtAu2", "space_group": "C2/m", "property": "optical response and colour of a metal", "method": {"name": "r²SCAN", "program": "dft", "known_error": "In our tests on 21 metals, its reflectance near 633 nm missed the measured one by 4 percentage points in the median, but by 19 to 28 in copper, TiN and AuAl₂, and in an earlier test by 38 in VN."}, "notes": ["The spectrum is that of independent particles, without local fields or spin–orbit coupling. The free electrons' damping isn't calculated, but taken as 0.1 eV. The transitions between bands are smeared by 0.1 eV, and their lifetimes, which would smooth peaks and dips, are left out.", "A reflectance is a flat surface's at normal incidence, and the colour is that of its mirror reflection in daylight. They and ε are means over polarisations. The film is free-standing and has that mean ε, and the sunlight is AM1.5G. The sphere is far smaller than the wavelength, and a value for a range is a mean over photon energy. The dip is the lowest clear local minimum from 390 to 750 nm, and its place is only rough.", "r²SCAN puts the filled d bands of Au too high, so any transitions from them begin too low, in a true metal by some tenths of an eV.", "The lowest plasmon is taken as the first energy at which ε₁ rises through zero with an ε₂ under 2, or under 5 if that zero is sharp. The strongest peak of energy loss can lie far higher."], "values": {"unscreened_plasma_energy_of_free_electrons_eV": 2.1, "least_unscreened_plasma_energy_over_polarisations_eV": 1.89, "polarisation_of_plasmon_and_onset": "in the direction in which the crystal conducts best", "lowest_plasmon_eV": 2.52, "interband_onset_eV": null, "width_of_clear_window_above_plasmon_eV": 0.0, "reflectance_percent": {"450 nm": 14, "550 nm": 52, "633 nm": 55, "650 nm": 56}, "permittivity_at_633_nm": {"ε1": -4.5, "ε2": 6.7}, "dip_in_reflectance": {"wavelength_nm": 460, "reflectance_percent": 14}, "interband_ε2": {"0.5 eV": 45, "0.75 eV": 28, "1 eV": 19, "1.25 eV": 17, "1.5 eV": 15, "2 eV": 6.2, "3 eV": 3.9, "5 eV": 4.1}, "plasmonic_quality_−ε1/ε2_at_633_nm": 0.67, "colour_CIELAB": {"L*": 75, "a*": -3, "b*": 47, "C*": 47}, "sunlight_absorbed_by_an_opaque_piece_percent": 51, "daylight_through_a_10_nm_film_percent": 64, "width_of_hyperbolic_range_eV": 0.0, "absorption_of_a_small_sphere_in_water_um2_per_um3": {"400 to 700 nm": 34, "700 to 1350 nm": 9.6}, "mean_interband_ε2_from_800_to_2500_nm": 23}, "structure": {"cell": {"a": 17.134, "b": 4.66, "c": 8.025, "beta": 118.15}, "sites": [["Ba", "4i", 0.1237, 0, 0.4404], ["Ba", "4i", 0.379, 0, 0.0308], ["Pt", "2a", 0, 0, 0], ["Au", "4i", 0.2593, 0, 0.2596]], "relaxed_in": "r²SCAN", "starting_structure": "a calculated one from the Alexandria database"}, "ground_state": {"method": "r²SCAN", "program": "dft", "energy_above_hull_meV_per_atom": 50, "magnetic_order": "none"}, "notes_on_the_results": {"notes": ["The free electrons' plasma energy is 2.10 eV (2.2 at 14° from c, 2.2 along b and 1.9 at 42° from a). The plasmon is given for light polarised in the direction in which the crystal conducts best. That polarisation's ε₁ first rises through zero at 1.21 eV, but with an ε₂ of 13 that is too damped to count as a plasmon. The lowest zero that is sharp, or has little loss, is the plasmon at 2.52 eV.", "Up to 8 eV, the mean ε₂ of the transitions between bands has a local peak of 5.8 at 4.5 eV. For light polarised in the direction in which the crystal conducts best, the ε₂ of the transitions between bands is already over 1 at 0.3 eV, the lowest energy that is looked at, so no onset is given. It is over 1 at the plasmon, so no clear window, in which it would stay under 1, opens there.", "At 633 nm, by axis, ε is −8.1 + 5.0i at 15° from a, −3.5 + 8.6i at 13° from c and −1.9 + 6.4i along b. Depending on the polarisation, the reflectance runs from 42 to 72%, a contrast of 30 points.", "Between 0.5 and 5 eV, a small sphere of it in water absorbs with its most prominent peak at 2.28 eV, where its cross-section for each volume is 79 μm² per μm³ and ε is −3.0 + 1.7i for the polarisation that absorbs most. The sphere's plasmon needs ε₁ near −3.5 and a small ε₂.", "From 5.29 eV to 6.27 eV, ε₁ is negative for one polarisation and positive for another, and that is the widest of several such stretches. But to count as hyperbolic it has to be larger in size than ε₂ in both, and no such range is 0.05 eV wide. Within that stretch it comes nearest at 5.59 eV, where ε is −0.37 + 3.4i nearly perpendicular to the bc plane and 0.42 + 3.9i at 5° from c."]}, "run_times": {"this_property": ["r²SCAN single point with independent-particle optics (7 atoms, 240 k-points, 148 bands, k·p interpolation between the k-points): 2.5 min on 4 vCPUs (Intel Xeon)."]}}